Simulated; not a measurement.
{"formula": "BiScUO6", "space_group": "P-31c", "property": "refractive index and optical absorption", "method": {"name": "r²SCAN by independent particles, moved to HSE06's gap, without excitons, local fields, phonons or spin–orbit coupling", "program": "dft", "known_error": "In our tests on 54 crystals with direct gaps over 1.2 eV, it missed the refractive index measured below the gap by 3% on average, while Abbe numbers were about a quarter too high, and absorption near the edge was often only half the measured."}, "notes": ["With an empty 5f shell, the real absorption can begin far under HSE06's gap. UO₃'s begins about 1 eV under it (Wei et al., Chem. Sci. 16, 6744, 2025), and uranyl salts absorb from 2.5 eV (Skrodzki et al., Sci. Rep. 8, 11629, 2018), though our HSE06 gives UO₂F₂ a gap of 5.0 eV. If p, d or f levels of Bi and uranium form a band edge, spin–orbit coupling mixes them, which can brighten a weak or forbidden transition, though not one that parity forbids, and can shrink the spread between polarisations. r²SCAN misplaces the f levels of uranium, so the transitions from or to them are unreliable.", "The onsets share the error of HSE06's gap. In our three tests on gaps that end in an empty f level, HSE06 without spin–orbit coupling lay 0 to 1.1 eV above the measured optical gap.", "The remaining notes are on the crystal's structure and ground state.", "Where empty 5f levels set the gap, that in r²SCAN can be far narrower than a hybrid functional's, and we haven't tested it against measurement.", "With spin–orbit coupling a gap in r²SCAN is usually too narrow, so it needn't be nearer the real one than the gap without."], "caution": "Some of these results are doubtful; see the notes after them.", "structure": {"cell": {"a": 5.587, "c": 9.634}, "sites": [["Bi", "2b", 0, 0, 0], ["Sc", "2c", "1/3", "2/3", 0.25], ["U", "2d", "2/3", "1/3", 0.25], ["O", "12i", 0.0039, 0.3583, 0.6384]], "relaxed_in": "r²SCAN", "starting_structure": "a calculated one from the Alexandria database"}, "values": {"refractive_index_at_long_wavelengths": 2.22, "electronic_permittivity": 4.94, "refractive_index_at_589_nm": 2.31, "refractive_index_at_589_nm_by_polarisation": {"across c": 2.34, "along c": 2.24}, "birefringence_at_long_wavelengths": 0.109, "birefringence_at_589_nm": 0.108, "abbe_number": 19, "onset_of_direct_absorption_at_1_per_μm_eV": 3.34, "onset_above_band_gap_eV": 0.28, "onset_of_direct_absorption_at_10_per_μm_eV": 4.01, "direct_absorption_at_589_nm_per_μm": 0, "efficiency_of_an_ideal_solar_cell_0.5_μm_thick_by_direct_absorption_percent": 1.9}, "ground_state": {"method": "r²SCAN", "program": "dft", "energy_above_hull_meV_per_atom": 57, "magnetic_order": "none"}, "notes_on_the_results": {"notes": ["Every transition is moved up by 1.32 eV, which makes the least direct gap 3.06 eV, as in HSE06. That is also its band gap.", "The transition across r²SCAN's least direct gap, at Γ, is forbidden or nearly so: its Kane energy 2|p|²/m is under 0.01 eV. The first transition at that point whose mean Kane energy is 1 eV or more lies 3.03 eV higher.", "Some polarisation reaches 1 per μm at 3.32 eV, and at 3.50 eV all of them do, a spread of 0.18 eV. By axis, it is first reached at 3.32 eV across c and 3.50 eV along c.", "Up to 10 eV, the mean ε₂, smoothed by 0.1 eV, has peaks of 3.6 at 4.2 eV, 3.8 at 5.2 eV and 8.3 at 7.4 eV.", "Sunlight (AM1.5G) offers 1.5 mA/cm² above the band gap of 3.06 eV, of which a film 500 nm thick on a mirror, with no reflection at its front, absorbs 0.8. With only the radiative loss of a perfect absorber with that gap, a film's efficiency would be 1.9%.", "Spin–orbit coupling, which is left out, narrows the least direct gap by 0.27 eV, and may move the onsets by as much."]}, "run_times": {"this_property": ["HSE06 single point with band energies (18 atoms, 48 k-points, bands at 3 k-points): 89 s on 16 vCPUs (Intel Xeon).", "r²SCAN single point with independent-particle optics (18 atoms, 75 k-points, 166 bands, k·p interpolation between the k-points): 1.8 min on 4 vCPUs (Intel Xeon).", "r²SCAN single point with independent-particle optics (18 atoms, 75 k-points, 1 k-point for the optics, 61 empty bands): 27 s on 4 vCPUs (Intel Xeon).", "Together these used 33 vCPU-minutes."]}}